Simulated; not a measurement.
{"formula": "SrAg2Al5", "space_group": "Immm", "property": "electron–phonon coupling and superconductivity", "method": {"name": "Harmonic phonons and their coupling to the electrons by linear response in r²SCAN, without spin–orbit coupling, and then the isotropic Eliashberg equations, with an assumed μ* of 0.13, the conventional value (arXiv:cond-mat/9604124), which we take at the phonons' root mean square energy", "program": "dft", "known_error": "In our tests on 39 superconductors it gave 0.3 to 5.5 times the measured transition temperature, and typically 1.3 times, on 20 its λ was typically 1.5 times the value inferred from experiment, and a few metals that hardly superconduct, or don't, got transitions of up to 12 K."}, "notes": ["The mesh of phonons stands for a supercell 11 Å wide. The electrons' smearing of 0.4 eV, with which the phonons were calculated, can hide a weak charge-density wave. For the sums over the Fermi surface, the phonons and their coupling were interpolated onto a much denser mesh.", "With an eighth of the points on the mesh for the Fermi surface, λ comes out within 1%. The full mesh's density of states is within 3% of the converged one. The phonons' own mesh wasn't refined. At q = (0, 0.5, 0.5) and q = (0.5, 0.5, 0) in the reciprocal axes of the cell that is given, where a distortion would double the primitive cell, the phonons are merely interpolated, so an instability there could be missed.", "A transition temperature of zero means that none was found down to 0.1 K."], "values": {"electron_phonon_coupling_lambda": 0.34, "lambda_by_the_element_that_moves": {"Sr": 0.04, "Ag": 0.1, "Al": 0.2}, "three_lowest_branches_share_of_lambda_percent": 25, "most_strongly_coupled_share_of_the_zone_that_gives_half_of_lambda_percent": 45, "superconducting_temperature_K": 0.0, "superconducting_temperature_at_other_mu_star_K": {"0.10": 0.23, "0.16": 0}, "superconducting_temperature_anisotropic_K": 0.0, "sommerfeld_coefficient_with_phonon_enhancement_mJ_per_K2_per_mol_of_formula_units": 6.4, "states_of_both_spins_at_fermi_level_per_eV_per_atom": 0.25, "plasma_energy_eV": 5.4, "root_mean_square_fermi_speed_1e6_m_per_s": 0.93, "coupling_weighted_logarithmic_mean_phonon_energy_meV": 17, "coupling_weighted_root_mean_square_phonon_energy_meV": 22, "lambda_times_mean_square_phonon_energy_meV2": 160, "phonon_energy_below_which_half_of_lambda_lies_meV": 19, "highest_phonon_energy_meV": 46}, "structure": {"cell": {"a": 4.171, "b": 7.497, "c": 10.139}, "sites": [["Sr", "2a", 0, 0, 0], ["Ag", "4j", 0.5, 0, 0.2499], ["Al", "2d", 0.5, 0, 0.5], ["Al", "8l", 0, 0.1839, 0.3573]], "relaxed_in": "r²SCAN", "starting_structure": "a calculated one from the Open Quantum Materials Database"}, "ground_state": {"method": "r²SCAN", "program": "dft", "energy_above_hull_meV_per_atom": 18, "magnetic_order": "none"}, "run_times": {"this_property": ["r²SCAN single point, 2 runs (8 atoms): 6 s (72 k-points) and 16 s (540 k-points) on 4 vCPUs (Intel Xeon).", "r²SCAN relaxation (8 atoms, 288 k-points, 3 steps): 6 s on 16 vCPUs (Intel Xeon).", "r²SCAN DFPT electron–phonon coupling with its ground state, Boltzmann resistivity and Eliashberg equations (8 atoms, 432 k-points, 16-point q-mesh, 8,192-point fine k- and q-mesh): 53 min on 60 vCPUs (Intel Xeon).", "Together these used 53 vCPU-hours."]}}